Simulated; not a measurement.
{"series": "Exchange of OEt in Sb(OEt)3 with a co-reactant, in the gas", "what_changes": "the co-reactant", "about": "These values are gathered from the members' own records, and the series may have further members that aren't given here. A pair of members is compared in the methods that have both. The methods disagree on it if two put it in opposite orders, each by more than any stated margin, and it's otherwise too close to tell if one is within that margin. Signs are counted likewise. A percentage is null where the mean size is within the margin. Agreement between methods doesn't show that they're right.", "quantities": [{"quantity": "the reaction's enthalpy at 298 K, in kJ/mol", "methods_and_checks": ["Single points, in Gaussian bases, on PBE0-D3(BJ) structures, with shared vibrational and spin–orbit terms. CCSD(T) is in a triple-zeta basis, with MP2's correction to quadruple zeta. A member may never have been made. The check that follows covers only the members that are marked as within it. On 30 measured exchange enthalpies (nearly all the mean, per ligand, of replacing all of a centre's halides, methyls or hydrides with HF or water), ωB97M-V is off by a mean of 5 kJ/mol (11%), and passes the marks that were set beforehand."], "members": [{"member": "HF, which leaves F on the centre and gives H–OEt", "ωB97M-V": -39.1, "PBE0-D3(BJ)": -37.1, "r²SCAN-D4": -40.3, "ωB97M(2)": -35.5, "CCSD(T)": -28.7}, {"member": "NH3, which leaves NH2 on the centre and gives H–OEt", "ωB97M-V": 34.7, "PBE0-D3(BJ)": 31.3, "r²SCAN-D4": 36.0, "ωB97M(2)": 36.4, "CCSD(T)": 35.6}, {"member": "H2O, which leaves OH on the centre and gives H–OEt", "ωB97M-V": 2.2, "PBE0-D3(BJ)": 1.3, "r²SCAN-D4": 0.6, "ωB97M(2)": 3.6, "CCSD(T)": 6.1}], "agreement": {"margin": 4.0, "all methods": {"on_each_member's_sign": {"agree": 2, "disagree": 0, "too_close_to_tell": 1}, "on_each_pair's_order": {"agree": 3, "disagree": 0}}, "PBE0-D3(BJ) against ωB97M-V": {"on_each_member's_sign": {"agree": 2, "disagree": 0, "too_close_to_tell": 1}, "on_each_pair's_order": {"agree": 3, "disagree": 0}, "mean_difference": -0.767, "mean_absolute_difference_as_percent_of_the_mean_size": 8.3, "mean_absolute_difference_in_changes_between_members_as_percent_of_their_mean_size": 7.3}, "r²SCAN-D4 against ωB97M-V": {"on_each_member's_sign": {"agree": 2, "disagree": 0, "too_close_to_tell": 1}, "on_each_pair's_order": {"agree": 3, "disagree": 0}, "mean_difference": -0.5, "mean_absolute_difference_as_percent_of_the_mean_size": 5.4, "mean_absolute_difference_in_changes_between_members_as_percent_of_their_mean_size": 3.9}, "ωB97M(2) against ωB97M-V": {"on_each_member's_sign": {"agree": 2, "disagree": 0, "too_close_to_tell": 1}, "on_each_pair's_order": {"agree": 3, "disagree": 0}, "mean_difference": 2.23, "mean_absolute_difference_as_percent_of_the_mean_size": 8.8, "mean_absolute_difference_in_changes_between_members_as_percent_of_their_mean_size": 3.0}, "CCSD(T) against ωB97M-V": {"on_each_member's_sign": {"agree": 2, "disagree": 0, "too_close_to_tell": 1}, "on_each_pair's_order": {"agree": 3, "disagree": 0}, "mean_difference": 5.07, "mean_absolute_difference_as_percent_of_the_mean_size": 20.0, "mean_absolute_difference_in_changes_between_members_as_percent_of_their_mean_size": 12.9}}}, {"quantity": "the saddle point's enthalpy over the separate reactants at 298 K, in kJ/mol", "methods_and_checks": ["Single points, in Gaussian bases, on PBE0-D3(BJ) structures, with shared vibrational and spin–orbit terms. CCSD(T) is in a triple-zeta basis, with MP2's correction to quadruple zeta. A member may never have been made. The check that follows covers only the members that are marked as within it. A check on 9 measured activation energies (of β-hydride elimination from alkyls of B, Al and Ga, and of the decay of SiH4, Si2H6 and GeH4) missed its marks, as only 5 gave a saddle in PBE0. With ωB97M-V added for such saddles, 9 of the same cases give one, and ωB97M-V is off by a mean of 10 kJ/mol (6.3%), and most on Si2H6, whose saddle lies under its products. Its changes between like molecules are 83% off, and too few are clear for a verdict. Any complex of the two reactants isn't calculated here. Where a Lewis acid meets a base such as NH3 or H2O, the barrier from their complex can be higher by 100 kJ/mol or more."], "members": [{"member": "HF, which leaves F on the centre and gives H–OEt", "note": "The saddle lies below the separate reactants, which first bind to each other.", "ωB97M-V": -16.6, "PBE0-D3(BJ)": -19.6, "r²SCAN-D4": -29.9, "ωB97M(2)": -11.8, "CCSD(T)": -7.1}, {"member": "NH3, which leaves NH2 on the centre and gives H–OEt", "ωB97M-V": 73.8, "PBE0-D3(BJ)": 61.8, "r²SCAN-D4": 60.0, "ωB97M(2)": 76.8, "CCSD(T)": 75.4}, {"member": "H2O, which leaves OH on the centre and gives H–OEt", "ωB97M-V": 39.1, "PBE0-D3(BJ)": 33.0, "r²SCAN-D4": 25.0, "ωB97M(2)": 42.1, "CCSD(T)": 43.7}], "agreement": {"margin": 4.0, "all methods": {"on_each_member's_sign": {"agree": 3, "disagree": 0}, "on_each_pair's_order": {"agree": 3, "disagree": 0}}, "PBE0-D3(BJ) against ωB97M-V": {"on_each_member's_sign": {"agree": 3, "disagree": 0}, "on_each_pair's_order": {"agree": 3, "disagree": 0}, "mean_difference": -7.03, "mean_absolute_difference_as_percent_of_the_mean_size": 16.3, "mean_absolute_difference_in_changes_between_members_as_percent_of_their_mean_size": 10.0}, "r²SCAN-D4 against ωB97M-V": {"on_each_member's_sign": {"agree": 3, "disagree": 0}, "on_each_pair's_order": {"agree": 3, "disagree": 0}, "mean_difference": -13.7, "mean_absolute_difference_as_percent_of_the_mean_size": 31.8, "mean_absolute_difference_in_changes_between_members_as_percent_of_their_mean_size": 0.9}, "ωB97M(2) against ωB97M-V": {"on_each_member's_sign": {"agree": 3, "disagree": 0}, "on_each_pair's_order": {"agree": 3, "disagree": 0}, "mean_difference": 3.6, "mean_absolute_difference_as_percent_of_the_mean_size": 8.3, "mean_absolute_difference_in_changes_between_members_as_percent_of_their_mean_size": 2.0}, "CCSD(T) against ωB97M-V": {"on_each_member's_sign": {"agree": 3, "disagree": 0}, "on_each_pair's_order": {"agree": 3, "disagree": 0}, "mean_difference": 5.23, "mean_absolute_difference_as_percent_of_the_mean_size": 12.1, "mean_absolute_difference_in_changes_between_members_as_percent_of_their_mean_size": 8.7}}}]}